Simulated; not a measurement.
{"formula": "HfZrPd4Zn2", "space_group": "P4/mmm", "property": "relaxed structure and formation energy", "method": {"name": "r²SCAN", "program": "dft", "known_error": "On alloys and other crystals with few anions or none in our tests, it missed measured formation enthalpies by 0.05 eV per atom and volumes by 1.5% on average. Its competing phases and elements may have used any of our builds. Put on one zero, their energies agreed within 0.13 meV per atom in nine of ten, but about one magnetic run in fifty ended in another state."}, "notes": ["DFT took every step of the relaxation. No distortion of lower symmetry was looked for, except any that an order of spins or orbitals brings, so the crystal may be unstable against one.", "The values with spin–orbit coupling rest on a further run, with no atom moved. All the others leave it out.", "The hull is built from a list of measured and predicted phases of these elements, in the same method. Most of those were relaxed by a learned potential and then loosely by DFT, which in a few left the potential's cell as it was.", "In our tests the cohesive energies of 22 transition metals missed by 0.4 eV per atom on average, and a compound carries its elements' errors in proportion.", "The states at the Fermi level are averaged over about 0.1 eV.", "A label such as Zn1 counts that element's sites, in the structure's order.", "Our list of phases has no other structure of this formula, so none was compared."], "caution": "Some of these results are doubtful; see the notes after them.", "structure": {"cell": {"a": 4.486, "c": 6.42}, "sites": [["Hf", "1a", 0, 0, 0], ["Zr", "1d", 0.5, 0.5, 0.5], ["Pd", "4i", 0, 0.5, 0.2469], ["Zn", "1b", 0, 0, 0.5], ["Zn", "1c", 0.5, 0.5, 0]], "relaxed_in": "r²SCAN", "before_relaxation": {"source": "a calculated one from the Open Quantum Materials Database", "space_group": "P4/mmm", "cell": {"a": 4.541, "c": 6.43}, "sites": [["Hf", "1a", 0, 0, 0], ["Zr", "1d", 0.5, 0.5, 0.5], ["Pd", "4i", 0, 0.5, 0.2469], ["Zn", "1b", 0, 0, 0.5], ["Zn", "1c", 0.5, 0.5, 0]]}}, "values": {"formation_energy_eV_per_atom": -0.671, "energy_above_hull_meV_per_atom": 29, "cohesive_energy_eV_per_atom": 4.6, "band_gap_eV": 0.0, "states_at_fermi_level_per_eV_per_atom": 0.54, "unenhanced_sommerfeld_coefficient_mJ_per_K2_per_mol_of_atoms": 1.26, "density_g_per_cm3": 10.62, "volume_Å3_per_atom": 16.15, "magnetic_order": "none", "formation_energy_with_spin_orbit_eV_per_atom": -0.671, "band_gap_with_spin_orbit_eV": 0.0, "states_at_fermi_level_with_spin_orbit_per_eV_per_atom": 0.54, "dimensions_of_bonding": 3, "is_polar": false, "nearest_neighbours_Å": {"Hf–Pd": 2.75, "Pd–Zn": 2.75, "Zr–Pd": 2.77}, "neighbours": {"Hf": "8 Pd at 2.75 Å and 6 Zn (4 at 3.17 and 2 at 3.21 Å)", "Zr": "8 Pd at 2.77 Å and 6 Zn (4 at 3.17 and 2 at 3.21 Å)", "Pd": "2 Hf at 2.75 Å, 4 Zn (2 at 2.75 and 2 at 2.77 Å), 2 Zr at 2.77 Å and 6 Pd (5 at 3.17 and 1 at 3.25 Å)", "Zn1": "8 Pd at 2.77 Å, 4 Zr at 3.17 Å and 2 Hf at 3.21 Å", "Zn2": "8 Pd at 2.75 Å, 4 Hf at 3.17 Å and 2 Zr at 3.21 Å"}, "lowest_mixture_of_other_formulas": [{"formula": "HfPd3", "space_group": "P6_3/mmc", "share_of_atoms": 0.5, "formation_energy_eV_per_atom": -0.881, "structure_is_from": "the Materials Project"}, {"formula": "ZrZn2", "space_group": "Fd-3m", "share_of_atoms": 0.25, "formation_energy_eV_per_atom": -0.374, "structure_is_from": "the Materials Project"}, {"formula": "ZrPd2Zn", "space_group": "Pmmn", "share_of_atoms": 0.167, "formation_energy_eV_per_atom": -0.7, "structure_is_from": "OQMD"}, {"formula": "PdZn", "space_group": "P4/mmm", "share_of_atoms": 0.083, "formation_energy_eV_per_atom": -0.596, "structure_is_from": "the Materials Project"}], "energy_above_that_mixture_meV_per_atom": 29, "lower_form_from_a_second_start": {"space_group": "P4/mmm", "cell": {"a": 4.053, "c": 7.744}, "sites": [["Hf", "1a", 0, 0, 0], ["Zr", "1d", 0.5, 0.5, 0.5], ["Pd", "4i", 0, 0.5, 0.2469], ["Zn", "1b", 0, 0, 0.5], ["Zn", "1c", 0.5, 0.5, 0]]}}, "notes_on_the_results": {"notes": ["Started from a learned potential's guess instead, DFT relaxes the crystal into another form, with space group P4/mmm and 15.90 Å³ per atom, which is 21 meV per atom lower, and which the energy above the hull doesn't count.", "Neighbours in that form: Hf has 8 Pd at 2.79 Å and 4 Zn at 2.87 Å [cuboctahedron]. Zr has 8 Pd at 2.82 Å and 4 Zn at 2.87 Å [cuboctahedron]. Pd has 2 Hf at 2.79 Å, 4 Zn (2 at 2.79 and 2 at 2.82 Å), 2 Zr at 2.82 Å and 4 Pd at 2.87 Å [cuboctahedron]. Zn1 has 8 Pd at 2.82 Å and 4 Zr at 2.87 Å [cuboctahedron]. Zn2 has 8 Pd at 2.79 Å and 4 Hf at 2.87 Å [cuboctahedron].", "The other values and the later notes are of the crystal, and not of that form.", "The formation energy is relative to hcp Hf, ω-Zr (lower in r²SCAN than its usual form), fcc Pd (ferromagnetic in r²SCAN, unlike the real metal; the moments lower that metal by about 10 meV per Pd atom) and hcp Zn.", "No lower state came from starting with parallel spins."]}, "run_times": {"relaxation_and_ground_state": ["The learned potential PET-MAD, first guess at the structure, which DFT may not use (8 atoms): 14 s on 4 vCPUs (AMD EPYC).", "r²SCAN single point, 15 runs: from 8 s (8 atoms, 288 k-points, light settings) to 33 s (16 atoms, 144 k-points, spin-polarised, light settings) on 4 vCPUs (AMD EPYC), summing to 3.9 min.", "r²SCAN single point (16 atoms, 144 k-points, spin-polarised, light settings): 15 s on 16 vCPUs (AMD EPYC).", "r²SCAN relaxation, 3 runs (8 atoms): from 11 s (108 k-points, 4 steps) to 16 s (256 k-points, 4 steps) on 4 vCPUs (AMD EPYC), summing to 43 s.", "r²SCAN relaxation (8 atoms, 640 k-points, 5 steps): 11 s on 16 vCPUs (AMD EPYC).", "r²SCAN single point with band energies (8 atoms, 360 k-points, bands at 179 k-points): 18 s on 4 vCPUs (AMD EPYC).", "r²SCAN single point with density of states (8 atoms, 245 k-points, 1,960-point k-mesh for the density of states): 16 s on 4 vCPUs (AMD EPYC).", "r²SCAN+SOC single point with density of states (8 atoms, 245 k-points, 1,960-point k-mesh for the density of states): 28 s on 16 vCPUs (AMD EPYC).", "Together these used 36 vCPU-minutes."]}}